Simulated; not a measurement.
{"formula": "CuSbS3", "space_group": "R-3", "property": "point defect", "of": {"defect": "S on Sb's site"}, "method": {"name": "r²SCAN+rVV10 supercell at one k-point, searched from several starting structures in PBEsol, corrected for its size, and set against HSE06's band edges", "program": "VASP 6.6.1, with our DFT code for the band edges and the permittivity, and pydefect 0.10.1 for the correction"}, "notes": ["Only the nearest neighbours are listed, so longer bonds may be left out.", "The remaining notes are on the crystal's structure and ground state.", "r²SCAN+rVV10 puts Cu's and Ag's filled d levels too high, so such a compound's gap is typically 0.6 to 1.1 eV too narrow, and can close."], "caution": "Some of these results are doubtful; see the notes after them.", "structure": {"cell": {"a": 6.282, "c": 18.16}, "sites": [["Cu", "6c", 0, 0, 0.0752], ["Sb", "6c", 0, 0, 0.3345], ["S", "18f", 0.0033, 0.3522, 0.9168]], "relaxed_in": "r²SCAN+rVV10", "starting_structure": "a calculated one from the Alexandria database"}, "values": {"host_band_gap_eV": 0.87, "stable_charges": null, "transition_levels": [{"charges": "0/-1", "above_valence_band_eV": null, "below_conduction_band_eV": null}], "formation_energy_with_fermi_level_at_valence_band_top_eV": {"0": null, "-1": 2.63}, "formation_energy_with_fermi_level_in_mid_gap_eV": null, "growth_for_these_energies": {"favours_the_defect": "most", "chemical_potentials_from_elements_at_0_K_eV": {"S": -0.03, "Sb": -0.76}, "in_equilibrium_with": ["the phases into which the crystal would decompose, in its place", "solid CuS₂ from the Materials Project", "solid Sb₂S₃ from the Materials Project", "solid Cu₉Sb₄S₁₂ (structure by analogy)"]}}, "ground_state": {"method": "r²SCAN+rVV10", "program": "our DFT code", "energy_above_hull_meV_per_atom": 38, "magnetic_order": "none"}, "notes_on_the_results": {"notes": ["Charges from +1 to −1 were calculated, in a supercell of 60 atoms whose images lie 11.3 Å apart. There, at one mean-value k-point, away from Γ, VASP relaxed ten defect structures with PBEsol, and then, with r²SCAN+rVV10, the best at each charge that the defect held. A relaxation stops, often at its first step in the second functional, once it is predicted to gain under 4 meV more in the first or 8 meV in the second, and that gain is counted. One that runs out of steps may have up to 50 meV left. The size correction (after Kumagai and Oba) uses a static permittivity of 7.3 to 18.4 by axis, from our DFT code's perturbation theory with r²SCAN. That functional gives this crystal a direct gap of only 0.34 eV, so the permittivity is a rough one, from a coarse k-mesh that avoids the points of high symmetry.", "Aligned by the mean electrostatic potential, HSE06's valence-band top lies 0.46 eV below r²SCAN+rVV10's, and its conduction-band bottom 0.11 eV above r²SCAN+rVV10's, whose gap is 0.30 eV with the supercell's settings. These values leave out spin–orbit coupling, which narrows the ground state's gap by 0.02 eV. Unless it is said below, a deep level stays put while those edges move, so its depth changes by that edge's shift.", "At a charge of −1, it has 6 S at 2.42 to 2.48 Å, where Sb had 6 S at 2.54 Å.", "These energies put the crystal 38 meV per atom above its competing phases of other formulas, so it is taken as level with them, which narrows the chemical potentials' range or fixes them.", "By a count of its electrons it could be a donor, but no run at a positive charge gave a state that is counted. r²SCAN's valence band lies above HSE06's, and may cover a donor level. So any level near that band may be wrong, and a positive charge may be stable. The hole at a charge of 0 may then be deep, so that charge's energy and levels aren't settled. That charge may be the lowest in mid-gap, so the energy there isn't settled.", "These numbers aren't settled, and are only for information. The charges that came out stable are 0 and −1. With the Fermi level at the valence-band top, the formation energy came out at 2.57 eV at a charge of 0. Counted from the valence-band top, the runs put the level (0/−1) at 0.06 eV. In mid-gap the formation energy came out at 2.20 eV."], "on_the_method": {"known_error": "This sort of defect wasn't checked systematically, but donors' levels deeper than 0.1 eV were 0.4 eV from measured ones on average, and anion vacancies' 0.6 eV; formation energies were 0.5 eV off for Schottky and Frenkel pairs, nearly all in halides, and a like calculation of neutral oxygen vacancies was 0.8 eV off."}}, "run_times": {"this_property": ["Our DFT code, r²SCAN single point, 2 runs (10 atoms): 8 s (4×4×4 k-mesh) and 12 s (200 k-points) on 4 vCPUs (AMD EPYC).", "Our DFT code, r²SCAN single point with band energies (10 atoms, 100 k-points, bands at 112 k-points): 9 s on 16 vCPUs (AMD EPYC).", "Our DFT code, r²SCAN single point with band energies (10 atoms, 100 k-points, bands at 13 k-points): 15 s on 4 vCPUs (AMD EPYC).", "Our DFT code, HSE06 single point with band energies (10 atoms, 81 k-points, bands at 2 k-points): 77 s on 16 vCPUs (AMD EPYC).", "Our DFT code, HSE06 single point (10 atoms, 81 k-points): 57 s on 16 vCPUs (AMD EPYC).", "Our DFT code, r²SCAN single point with band energies (10 atoms, 98 k-points, bands at 4 k-points): 6 s on 4 vCPUs (AMD EPYC).", "Our DFT code, r²SCAN DFPT permittivity and Born charges with their ground state (10 atoms, 50 k-points): 2.4 min on 16 vCPUs (AMD EPYC).", "Our DFT code, r²SCAN DFPT Γ-point phonons with their ground state (10 atoms, 50 k-points): 8.3 min on 16 vCPUs (AMD EPYC).", "pydefect, finite-size charge corrections, 9 runs: 2 to 3 s each on 4 vCPUs (AMD EPYC), summing to 21 s.", "Its runs, timed or not, include those on the perfect crystal, and any on an element, but not those behind its hull of competing phases."]}}